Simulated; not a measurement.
{"formula": "Ni7PdPt3", "space_group": "P1", "property": "electric field gradients and quadrupole couplings", "method": {"name": "r²SCAN", "program": "our DFT code", "known_error": "These runs use our DFT code's usual PAW data, as the ground state did."}, "notes": ["The gradients are for atoms at rest. Vzz is the tensor's principal value of largest size. A coupling is the size of eQVzz/h, for the isotope's tabulated quadrupole moment Q (Stone, IAEA, INDC(NDS)-0833, 2021). A site's number counts its element's sites in the structure's order.", "Spin–orbit coupling is left out, which can move the gradients at and beside Pt. In our tests it moved some heavy elements' by next to nothing, and Bi's in Bi₂Se₃ by over half.", "The gradients are those of the magnetic state, whose order, uneven filling of the orbitals or slight distortion can give a site a gradient or an asymmetry that the structure's symmetry forbids. Where it makes a site's atoms differ, the largest is given. An NQR line leaves out the hyperfine field of that order, which would split it.", "The remaining notes are on the crystal's structure and ground state.", "r²SCAN can give a metal moments that are too large, or that the real one lacks, and can choose the wrong order."], "caution": "Some of these results are doubtful; see the notes after them.", "values": {"sites": {"Ni1": {"Vzz_1e21_V_per_m2": 1.06, "asymmetry": 0.27, "isotope": "61Ni", "quadrupole_coupling_size_MHz": 4.15, "highest_NQR_line_MHz": 2.1}, "Ni2": {"Vzz_1e21_V_per_m2": 1.4, "asymmetry": 0.9, "isotope": "61Ni", "quadrupole_coupling_size_MHz": 5.47, "highest_NQR_line_MHz": 3.08}, "Ni3": {"Vzz_1e21_V_per_m2": -1.6, "asymmetry": 0.9, "isotope": "61Ni", "quadrupole_coupling_size_MHz": 6.26, "highest_NQR_line_MHz": 3.53}, "Ni4": {"Vzz_1e21_V_per_m2": 1.24, "asymmetry": 0.81, "isotope": "61Ni", "quadrupole_coupling_size_MHz": 4.87, "highest_NQR_line_MHz": 2.68}, "Ni5": {"Vzz_1e21_V_per_m2": -0.64, "asymmetry": 0.89, "isotope": "61Ni", "quadrupole_coupling_size_MHz": 2.51, "highest_NQR_line_MHz": 1.41}, "Ni6": {"Vzz_1e21_V_per_m2": -2.04, "asymmetry": 0.66, "isotope": "61Ni", "quadrupole_coupling_size_MHz": 7.97, "highest_NQR_line_MHz": 4.26}, "Ni7": {"Vzz_1e21_V_per_m2": 1.55, "asymmetry": 0.64, "isotope": "61Ni", "quadrupole_coupling_size_MHz": 6.07, "highest_NQR_line_MHz": 3.24}, "Pd": {"Vzz_1e21_V_per_m2": -2.26, "asymmetry": 0.84, "isotope": "105Pd", "quadrupole_coupling_size_MHz": 36.1, "highest_NQR_line_MHz": 9.81}, "Pt1": {"Vzz_1e21_V_per_m2": -1.87, "asymmetry": 0.34, "Vzz_axis": "along its bonds to Ni and Pt"}, "Pt2": {"Vzz_1e21_V_per_m2": 2.33, "asymmetry": 0.51, "Vzz_axis": "at 40° to its shortest bond (to Ni)"}, "Pt3": {"Vzz_1e21_V_per_m2": -4.46, "asymmetry": 0.41, "Vzz_axis": "along its bonds to Pd and Pt"}}}, "structure": {"cell": {"a": 4.478, "b": 5.787, "c": 5.847, "alpha": 107.29, "beta": 104.66, "gamma": 96.64}, "sites": [["Ni", "1a", 0, 0, 0], ["Ni", "1a", 0.0905, 0.8199, 0.3632], ["Ni", "1a", 0.1856, 0.6386, 0.7267], ["Ni", "1a", 0.3609, 0.2744, 0.4611], ["Ni", "1a", 0.4562, 0.0922, 0.8146], ["Ni", "1a", 0.7319, 0.5489, 0.9144], ["Ni", "1a", 0.8283, 0.366, 0.2763], ["Pd", "1a", 0.2763, 0.4492, 0.0947], ["Pt", "1a", 0.5417, 0.9179, 0.1693], ["Pt", "1a", 0.6415, 0.7239, 0.5553], ["Pt", "1a", 0.9122, 0.192, 0.6376]], "relaxed_in": "r²SCAN", "starting_structure": "a calculated one from the Alexandria database"}, "ground_state": {"method": "r²SCAN", "program": "our DFT code", "energy_above_hull_meV_per_atom": 34, "magnetic_order": "ferromagnetic"}, "notes_on_the_results": {"notes": ["At Pt1, a coarser mesh of k-points changes the gradient by 9%.", "At Pt2, a coarser mesh of k-points changes the gradient by 5%.", "By Löwdin's projections in our DFT code, Pt1's d orbitals hold 9.05 electrons, and dxy + dx²−y² − (dxz + dyz)/2 − dz² is +0.02, with z along the axis of Vzz; Pt2's d orbitals hold 9.05 electrons, and dxy + dx²−y² − (dxz + dyz)/2 − dz² is −0.01, with z along the axis of Vzz; Pt3's d orbitals hold 9.03 electrons, and dxy + dx²−y² − (dxz + dyz)/2 − dz² is +0.02, with z along the axis of Vzz. These counts move charge from anions to cations, so they compare only between sites with like neighbours, and to about 0.03 electron. A positive imbalance makes Vzz more positive, but uneven p orbitals, which aren't counted, often outweigh it.", "The gradient at Pd, Pt1, Pt2 and Pt3 is what is left of large parts that cancel. In our repeats of gradients over 0.3 × 10²¹ V/m² that passed our other checks, our DFT code's and VASP's sizes differed by over a quarter at 3 of 36 sites of Pd.", "The gradient at Ni1, Ni2, Ni3, Ni4, Ni5, Ni6 and Ni7 is less sure than the known error says. In our repeats of gradients over 0.3 × 10²¹ V/m² that passed our other checks, our DFT code's and VASP's sizes differed by over a quarter at 17 of 48 sites of Ni, against 4% of the sites of most other elements.", "At Ni1, Ni2, Ni3, Ni4, Ni5, Ni6, Ni7 and Pd, a coarser mesh of k-points may change the gradient by up to a quarter, or by 0.04 × 10²¹ V/m² where it is small.", "We haven't compared a gradient at Pt1, Pt2 and Pt3 with measurement, so the known error doesn't cover it.", "Where the asymmetry is near 1, Vzz's sign and axis say little."]}, "run_times": {"this_property": ["Our DFT code, r²SCAN single point with electric field gradients (11 atoms, 1,386 k-points, spin-polarised): 9.1 min on 16 vCPUs (Intel Xeon).", "Our DFT code, r²SCAN single point with electric field gradients on a coarser k-mesh as a check (11 atoms, 672 k-points, spin-polarised): 8.1 min on 16 vCPUs (Intel Xeon).", "Our DFT code, r²SCAN single point (11 atoms, 672 k-points, spin-polarised): 5.9 min on 16 vCPUs (AMD EPYC).", "Together these used 6.2 vCPU-hours."]}}